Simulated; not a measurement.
{"formula": "Tl2Cd2TeO6", "space_group": "C2/m", "property": "electric field gradients and quadrupole couplings", "method": {"name": "r²SCAN", "program": "dft", "known_error": "In our tests on 74 crystals, 83 quadrupole couplings of various elements lay typically 10% from the measured ones, and within 25% four times in five, though small ones can be far off."}, "notes": ["The gradients are for atoms at rest. Vzz is the tensor's principal value of largest size. A coupling is the size of eQVzz/h, for the isotope's tabulated quadrupole moment Q (Stone, IAEA, INDC(NDS)-0833, 2021). A site's number counts its element's sites in the structure's order.", "Spin–orbit coupling is left out, which can move the gradients at and beside Tl and Te. In our tests it moved some heavy elements' by next to nothing, and Bi's in Bi₂Se₃ by over half.", "We haven't compared a gradient at Tl with measurement, so the known error doesn't cover it.", "The remaining notes are on the crystal's structure and ground state.", "The gap of an oxide of Zn, Cd, In or tetravalent Sn in r²SCAN is often half the real one."], "values": {"sites": {"Tl": {"Vzz_1e21_V_per_m2": -11.7, "asymmetry": 0.01}, "Cd": {"Vzz_1e21_V_per_m2": 8.29, "asymmetry": 0.41}, "Te": {"Vzz_1e21_V_per_m2": 3.83, "asymmetry": 0.74}, "O1": {"Vzz_1e21_V_per_m2": 8.64, "asymmetry": 0.19, "Vzz_axis": "towards a neighbouring Te", "isotope": "17O", "quadrupole_coupling_size_MHz": 5.35, "highest_NQR_line_MHz": 1.59}, "O2": {"Vzz_1e21_V_per_m2": 9.9, "asymmetry": 0.21, "Vzz_axis": "towards a neighbouring Te", "isotope": "17O", "quadrupole_coupling_size_MHz": 6.13, "highest_NQR_line_MHz": 1.82}}}, "structure": {"cell": {"a": 5.765, "b": 9.859, "c": 6.69, "beta": 106.25}, "sites": [["Tl", "4g", 0, 0.173, 0], ["Cd", "4h", 0, 0.336, 0.5], ["Te", "2c", 0, 0, 0.5], ["O", "4i", 0.2181, 0, 0.3207], ["O", "8j", 0.1994, 0.1422, 0.6652]], "relaxed_in": "r²SCAN", "starting_structure": "a calculated one, made by putting other elements into a structure from the Materials Project or the Crystallography Open Database and relaxing it with the learned potential PET-OMat"}, "ground_state": {"method": "r²SCAN", "program": "dft", "energy_above_hull_meV_per_atom": 38, "magnetic_order": "none"}, "notes_on_the_results": {"notes": ["By Löwdin's projections, O1's p orbital along the axis of Vzz holds 1.53 electrons, and the two across it 1.78 each on average; O2's p orbital along the axis of Vzz holds 1.51 electrons, and the two across it 1.80 each on average. These counts move charge from anions to cations, so they compare only between sites with like neighbours, and to about 0.03 electron. In our tests such counts followed large changes of a gradient, but not always those of about 10%."]}, "run_times": {"this_property": ["r²SCAN single point with electric field gradients (11 atoms, 245 k-points): 25 s on 4 vCPUs (Intel Xeon).", "r²SCAN single point (11 atoms, 245 k-points): 31 s on 4 vCPUs (Intel Xeon).", "Together these used 3.7 vCPU-minutes."]}}